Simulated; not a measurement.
{"formula": "Pd3AuBi8", "space_group": "R-3", "property": "Bader charges", "method": {"name": "r²SCAN+rVV10, with Bader's analysis of the density", "program": "our DFT code", "known_error": "In our tests on over 100 crystals, our DFT code's and VASP's mean charges of an element differed by 0.01 e in the median, and by about 0.3 e at most, in perchlorates, where our DFT code's match a calculation with all the electrons."}, "notes": ["A Bader charge is not an oxidation state: in a salt it's usually smaller, and in an alloy it also counts how the atoms share the space.", "Our own script averages the atoms' charges, and gives any maximum of the density on a bond between two like atoms of a non-metal or metalloid to those atoms.", "Electrons between the atoms, as in an electride, count as an atom's unless the density has a maximum there.", "The values leave out spin–orbit coupling."], "values": {"mean_charges_e": {"Pd": -0.54, "Au": -0.69, "Bi": 0.29}, "mean_basin_volumes_Å3": {"Pd": 21.0, "Au": 25.1, "Bi": 28.0}}, "structure": {"cell": {"a": 9.572, "c": 11.803}, "sites": [["Pd", "9d", 0.5, 0, 0.5], ["Au", "3b", 0, 0, 0.5], ["Bi", "6c", 0, 0, 0.13], ["Bi", "18f", 0.008, 0.26, 0.6264]], "relaxed_in": "r²SCAN+rVV10", "starting_structure": "a calculated one, made by putting other elements into a structure from the Materials Project or the Crystallography Open Database and relaxing it with the learned potential PET-OMat"}, "ground_state": {"method": "r²SCAN+rVV10", "program": "our DFT code", "energy_above_hull_meV_per_atom": 18, "magnetic_order": "none"}, "run_times": {"this_property": ["Our DFT code, r²SCAN+rVV10 single point with Bader charges (12 atoms, 320 k-points): 17 s on 16 vCPUs (AMD EPYC)."]}}